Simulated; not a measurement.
{"title": "A matched pair for the selective deposition of Mn: Mn(iPr-amd)₂, with no inhibitor, on TiN(100) and on Si₃N₄", "precursor": "Mn(iPr-amd)₂ [bis(N,N'-diisopropylacetamidinato)manganese]", "co-reactant": "H₂ [hydrogen]", "series": ["Selective deposition: each precursor, with no inhibitor, on two surfaces. The first is bare TiN(100), and the second is amorphous Si₃N₄ with 4.3 NH₂ and 4.3 NH per nm²"], "method": "Plane-wave PAW DFT, on periodic slabs. Learned potentials quenched any glass and proposed the poses and paths, and r²SCAN+rVV10 refined the lowest, so it gives the structures, bond lengths and charges. The other functionals' energies are single points on those structures, with hybrids only where the slab has a gap. A lower pose or path may exist, and only a few sorts of first reaction were searched.", "known_errors": "Such calculations failed our test of whether they predict a measured selectivity. A kinetic rule, which we fixed beforehand, turned their energies into a call of growth on one surface, on the other, or with no selectivity. It was right for 22 of 50 published cases (44%), where always saying “no selectivity” is right for 25. Of the 25 selective cases it got 6 and had 3 backwards, and it called 9 of the other 25 selective. Where all the functionals agreed it was right for 19 of 38. On 24 further cases it got 11, as does that same guess. This tests the slabs, the energies and that rule together, and says nothing of any one energy's accuracy. The simpler comparisons of rates that are given here weren't tested themselves, and neither they nor the methods' agreement should be read as a forecast of whether or where a film grows. Each surface is one small, ideal patch, which is taken to stay as it is. A rate is that of the most reactive site that was found, however scarce, so a face with few such sites can seem as reactive as one with many. Steps, grain boundaries, dirt, later reactions, the precursor's decomposition in the gas and the growth of nuclei are left out, so a ratio of first steps' rates isn't a film's selectivity. This method's transition states missed our check against measurements: r²SCAN+rVV10 put 18 of 19, mostly of small molecules on silicon and metals, lower against the gas than experiments do, and was off by 0.38 eV on average (76% of their mean size, or 3.7 decades in a rate at 250 °C), and rev-vdW-DF2 by 0.30 eV (59%). A second check judged r²SCAN+rVV10's mean errors by pass marks that we fixed beforehand. Its measurements are mostly of small molecules, and its desorptions mostly of weakly bound ones, near 200 K. The 55 free-energy barriers to desorption from metals were 22% off, mostly too high, which passes, but is no better than guessing one value for all (rev-vdW-DF2 was 30% off, mostly too low, and misses). Without Au and Ag r²SCAN+rVV10's error is 32%, which would miss. The 31 on bare oxides and graphite were 18% off, which passes (rev-vdW-DF2 was 29% off, and misses). The 20 prefactors of desorption were 1.5 decades off, mostly too high, which only just passes, but is no better than guessing one value for all. The 16 free-energy barriers to a first reaction on metals were 26% off, mostly too low, which misses (rev-vdW-DF2 was 26% off, mostly too low, and misses). The 14 free-energy barriers to a layer's decomposition on metals were 51% off, mostly too high, which misses, and is no better than guessing one value for all (rev-vdW-DF2 was 50% off, and misses). The worst was four times too high, in a perfect layer that left its fragments no free site, and 3 more layers gave no value. The 10 chances that a precursor reacts at a collision were 4.2 decades off, too high in 8, which misses, and is no better than guessing one value for all (rev-vdW-DF2 was 4.0 decades off, too high in 8, and misses). About half of those references are our estimates from the dose that saturates a face, whereas the calculation is for its best site. The 12 chances that H₂ or CH₄ reacts at a collision with a metal were 1.6 decades off, too high in 12, which passes (rev-vdW-DF2 was 1.0 decades off, too high in 10, and passes). The 43 full layers' densities were 27% off, which misses. On metals the outcome was right for 42 of 43 molecules that react on heating, and 18 of 27 that leave whole, which misses. Another 5 of its slowest cases hadn't ended. No rate was checked for a precursor of Mo, Ru or Hf, on a native oxide, or for any precursor on a layer. The Si₃N₄ slab isn't in its lowest form. The values here count from the slab as it was prepared, unless they say otherwise.", "definitions": "Energies are electronic ones, in eV, with no zero-point term. A binding energy, a top and a reaction energy count from the surface and the molecule apart, and are negative where they lie lower. A reaction's top is its highest saddle, or what stands in for one, and its products may lie higher still. Its barrier is that top above the whole molecule's bound state, as it's given. No barrier was searched between that state and the gas or a path's start, so the desorption barrier is taken as the binding's size. A reaction's values are those of the site where its path was followed, and its product may lie lower at another. A table of the fastest reaction's rates takes each method's own fastest at each temperature. A star marks what is bound to the surface, and ·H a molecule or ligand that has taken up a hydrogen.", "rates": {"about": "Rates are by transition-state theory, from each named method's energies on r²SCAN+rVV10's structures, with a value for each temperature. The spread is the range of the methods' logarithms. rev-vdW-DF2 and optB88-vdW are close kin, so their agreement shows little. Gases are ideal, with their translation, rigid rotation, symmetry number and spin. Calculated vibrations are r²SCAN+rVV10's harmonic ones, of the whole molecule and of the surface's light atoms that it engages. A small imaginary one counts as real, and any under 50 cm⁻¹ is raised to that. Estimated vibrations come from a rule of ours, which turns a gas's rigid motions into soft vibrations and is fitted to calculated ones, so their prefactors are only typical ones. On 919 calculated states, most of them outside that fit, it misses the free energy's thermal part by 12% on average (about 13-fold in a rate at 280 °C), and by far more with bulky ligands, so it's shifted to match a like calculated state where there is one. Every site is taken to cover 0.2 nm², to match the calculated one, to ignore its neighbours and to trap each molecule that strikes it while it's empty. Desorption follows from that by detailed balance. “At once” marks a constant over kT/h, about 10¹³ s⁻¹, where this theory fails and no spread is given. A reaction's rate is how fast an unreacted site is converted for good, if that were its only reaction. A product can fall back until its by-product leaves, or until a further step uses it up, which is assumed to take a second. Only the time that a site spends unreacted is counted, so a rate can exceed that step's. An H atom that splits off an arriving molecule on a metal is assumed not to return. The rate includes the wait for a molecule, so it can't exceed the collisions, and methods that all reach that limit may still differ on the barrier. Tunnelling, other conformers and a weakly bound molecule's free gliding are left out, so the spread isn't the whole error. These are single steps on an ideal face, and not rates of growth.", "celsius": [150, 250, 350], "pressures_Pa": {"precursor": 10, "co-reactant": 100}}, "surfaces": {"TiN(100)": {"is": "bare TiN(100)", "work_function_eV": {"r²SCAN+rVV10": 2.78}}, "Si₃N₄": {"is": "amorphous Si₃N₄ with 4.3 NH₂ and 4.3 NH per nm²", "note": "This is one patch of 1.2 nm² of one glass, whose sites differ from each other and from other patches'. Its top has tetrahedra that share an edge, which may be unusually reactive.", "slab's_band_edges_from_the_vacuum_eV": {"r²SCAN+rVV10": {"highest_filled": -4.53, "lowest_empty": -0.76}, "HSE06-D3(BJ)": {"highest_filled": -5.15, "lowest_empty": -0.75}}}}, "precursor_on_the_clean_surfaces": {"TiN(100)": {"cell": "1.78 nm², 160 atoms before the gas, 3×3 k-points and 510 eV", "whole_molecule": {"held_by": "1 bond between its Mn and the face's N and 3 bonds between its N and the face's Ti", "shortest_distances_Å": {"its Mn to the face's N": 2.06, "its N to the face's Ti": 2.43}, "its_most_stretched_bond": "Mn–N, by 11%", "bader_charge_of_the_bound_molecule_e": -0.27, "binding_energy_eV": {"r²SCAN+rVV10": -2.58, "rev-vdW-DF2": -2.12, "optB88-vdW": -2.56, "spread": "0.46 eV (18%)"}, "vibrations": "calculated", "desorption": {"log10_prefactor_per_second_at_250_C": 23.6, "log10_rate_constant_per_second": {"r²SCAN+rVV10": [-6.1, -0.4, 3.4], "rev-vdW-DF2": [-0.7, 4.0, 7.1], "optB88-vdW": [-5.8, -0.2, 3.6], "spread": [5.4, 4.4, 3.7]}}}, "fastest_reaction_by_r²SCAN+rVV10_at_250_C": {"equation": "Mn(iPr-amd)₂ → Mn(iPr-amd)* + iPr-amd*", "doubts": ["Some of these results are doubtful; see the notes after them."], "sort": "scission of its Mn–iPr-amd bond", "lengths_at_its_top_Å": {"Mn–N, parting": 4.0}, "bader_charge_of_the_gas's_atoms_at_its_end_e": -0.59, "reaction_energy_eV": {"r²SCAN+rVV10": -2.55, "rev-vdW-DF2": -2.52, "optB88-vdW": -2.95, "spread": "0.43 eV (17%)"}, "vibrations": "calculated and estimated", "log10_prefactor_per_second_at_250_C": 14.9, "notes_on_the_results": {"doubts": ["A constrained structure stands in for its transition state, so its rate is rough. By r²SCAN+rVV10 at 250 °C its product mostly falls back, so its rate rests on the assumed further step, and would be higher if that is quicker."]}}}, "Si₃N₄": {"cell": "2.33 nm², 210 atoms before the gas, 1×1 k-points and 510 eV", "doubts": ["Some of these results are doubtful; see the notes after them."], "whole_molecule": {"held_by": "2 bonds between its Mn and the face's N and 1 hydrogen bond between its N and the face's H", "shortest_distances_Å": {"its Mn to the face's N": 2.31, "its N to the face's H": 2.37}, "its_most_stretched_bond": "Mn–N, by 34%", "bader_charge_of_the_bound_molecule_e": -0.08, "binding_energy_eV": {"r²SCAN+rVV10": -1.34, "rev-vdW-DF2": -0.99, "optB88-vdW": -1.47, "HSE06-D3(BJ)": -1.52, "ωB97M-V": -1.61, "spread": "0.62 eV (46%)"}, "vibrations": "calculated", "desorption": {"log10_prefactor_per_second_at_250_C": 21.6, "log10_rate_constant_per_second": {"r²SCAN+rVV10": [7.0, 9.8, 11.7], "rev-vdW-DF2": [11.2, "at once", "at once"], "optB88-vdW": [5.4, 8.5, 10.6], "HSE06-D3(BJ)": [4.9, 8.1, 10.3], "ωB97M-V": [3.8, 7.2, 9.5], "spread": [7.4, null, null]}}}, "fastest_reaction_by_r²SCAN+rVV10_at_250_C": {"equation": "N–H* + Mn(iPr-amd)₂ → N–Mn(iPr-amd)* + HiPr-amd", "sort": "exchange of its iPr-amd with the face's N–H", "lengths_at_its_top_Å": {"N–H, parting": 1.24, "H–N, forming": 1.36, "Mn–N, forming": 2.14}, "reaction_energy_with_the_by_product_in_the_gas_eV": {"r²SCAN+rVV10": -0.03, "rev-vdW-DF2": 0.11, "optB88-vdW": -0.05, "HSE06-D3(BJ)": -0.14, "ωB97M-V": -0.13, "spread": "0.25 eV"}, "the_same_with_the_product_settled_to_a_lower_form_which_the_rates_do_not_use_eV": {"r²SCAN+rVV10": -0.14, "rev-vdW-DF2": 0.01, "optB88-vdW": -0.15, "HSE06-D3(BJ)": -0.25, "ωB97M-V": -0.26, "spread": "0.27 eV (193%)"}, "desorption_barrier_of_the_by_product_eV": {"r²SCAN+rVV10": 1.3, "rev-vdW-DF2": 1.17, "optB88-vdW": 1.46, "HSE06-D3(BJ)": 1.37, "ωB97M-V": 1.39, "spread": "0.29 eV (22%)"}, "vibrations": "calculated", "log10_prefactor_per_second_at_250_C": 12.9}, "notes_on_the_results": {"doubts": ["The bound molecule has a bond far longer than in the gas (Mn–N, by 34%), so it's only loosely called whole."]}}}, "co_reactant_on_the_clean_surface": {"TiN(100)": {"cell": "1.16 nm², 104 atoms before the gas, 3×3 k-points and 510 eV", "whole_molecule": {"held_by": "no bond or hydrogen bond, going by distances", "shortest_distances_Å": {"its H to the face's Ti": 2.24}, "bader_charge_of_the_bound_molecule_e": -0.02, "binding_energy_eV": {"r²SCAN+rVV10": -0.18, "rev-vdW-DF2": -0.12, "optB88-vdW": -0.13, "spread": "0.06 eV (33%)"}, "vibrations": "calculated", "desorption": {"log10_rate_constant_per_second": {"r²SCAN+rVV10": ["at once", "at once", "at once"], "rev-vdW-DF2": ["at once", "at once", "at once"], "optB88-vdW": ["at once", "at once", "at once"]}}}, "fastest_reaction_by_r²SCAN+rVV10_at_250_C": {"equation": "H₂ → H* + H*, on the face's metal atoms", "doubts": ["Some of these results are doubtful; see the notes after them."], "sort": "scission of its H–H bond on the face's metal atoms", "lengths_at_its_top_Å": {"H–H, parting": 1.4}, "bader_charge_of_the_gas's_atoms_at_its_end_e": -1.01, "barrier_eV": {"r²SCAN+rVV10": 1.18, "rev-vdW-DF2": 1.27, "optB88-vdW": 1.26, "spread": "0.09 eV (8%)"}, "top_eV": {"r²SCAN+rVV10": 1.01, "rev-vdW-DF2": 1.16, "optB88-vdW": 1.13, "spread": "0.15 eV (15%)"}, "reaction_energy_eV": {"r²SCAN+rVV10": 0.34, "rev-vdW-DF2": 0.64, "optB88-vdW": 0.52, "spread": "0.30 eV (88%)"}, "vibrations": "calculated", "log10_prefactor_per_second_at_250_C": 12.2, "notes_on_the_results": {"doubts": ["By r²SCAN+rVV10 at 250 °C its H could return within a second, so its rate holds only if that H is carried off."]}}, "log10_rate_of_the_fastest_reaction_per_site_per_second": {"r²SCAN+rVV10": [-7.3, -5.1, -3.6], "rev-vdW-DF2": [-9.1, -6.6, -4.8], "optB88-vdW": [-8.8, -6.3, -4.6], "spread": [1.8, 1.5, 1.2]}, "other_reactions": [{"equation": "H₂ → H* + H*, with one H going to the face's N", "r²SCAN+rVV10": {"top_eV": 0.68, "reaction_energy_eV": 0.59}, "notes_on_the_results": {"doubts": ["At 250 °C its product mostly falls back."]}}]}}, "comparison": {"about": "These are calculated steps on ideal slabs, and no forecast of whether or where a film grows, even where the methods agree. A rule that we built on such steps called 22 of 50 published cases of selective deposition rightly (44%), where always saying “no selectivity” gets 25. What follows comes from the same states as the rates above. The precursor's uptake is how often an empty site gains it for at least a second. Where the bound molecule stays that long, every collision is assumed to count, less any that a calculated saddle before that state turns back. Otherwise it's the collisions times the chance of its likeliest reaction that leaves its central atom there. It has a range where a product can fall back or carry that atom off, or where the whole molecule, if it ignored its neighbours, would fill most sites but leaves within a second, as the further step that uses that state up takes a second or no time. Where r²SCAN+rVV10 has a by-product leave within that second, its calculated exit is the further step, and gives no range.", "log10_of_the_precursor's_uptake_on_TiN(100)_over_that_on_Si₃N₄": {"r²SCAN+rVV10": [1.3, 1.3, "-0.6 to 1.4"], "rev-vdW-DF2": [2.9, 2.6, "0.4 to 2.1"], "optB88-vdW": [1.1, 1.2, 1.2], "spread": [1.8, 1.4, 1.8]}, "at_250_C": "By r²SCAN+rVV10, on TiN(100) the precursor binds by 2.6 eV and stays, and is assumed to be taken up at every collision, which is an upper limit, as any barrier on its way in is left out. On Si₃N₄ the precursor is taken up by reacting (N–H* + Mn(iPr-amd)₂ → N–Mn(iPr-amd)* + HiPr-amd), at about 10^3 s⁻¹. On Si₃N₄ part of that reaction's way has no calculated top, so the rate may be too high. Its calculated uptake is at least tenfold faster on TiN(100) by all 3 methods. It's over 1 s⁻¹ on both by all 3 methods."}, "run_times": {"about": "Measured hours of all the calculations that this pair draws on, most of which other records share. A card is a GPU.", "programs": ["dft", "dft", "PET-MAD-S 1.6.0", "dft-python", "simple-dftd3 1.7"], "r²SCAN+rVV10": {"core_hours": 4017.81}, "rev-vdW-DF2": {"core_hours": 43.64}, "optB88-vdW": {"core_hours": 47.21}, "HSE06-D3(BJ)": {"core_hours": 39.02}, "ωB97M-V": {"core_hours": 192.46, "card_hours": 0.01}, "searches, and other runs": {"core_hours": 346.15, "card_hours": 0.07}}}